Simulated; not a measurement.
{"formula": "CaY3Ir", "space_group": "P2_1/m", "property": "magnetic moments under pressure", "method": {"name": "r²SCAN, from cells of slightly less and more volume with the shape and atoms relaxed, at 0 K", "program": "dft", "known_error": "In our tests of r²SCAN on three strongly magnetic metals, the net moment's fall with pressure was within 12% of the measured one in two of them, but three times too small in YFe₂, and in 29 crystals whose d ln m/d ln V was 1 or more, another meta-GGA found no magnetic order in half, and typically differed by a factor of two in the rest."}, "notes": ["The values leave out spin–orbit coupling."], "caution": "Some of these results are doubtful; see the notes after them.", "values": {"log_moment_slope_with_log_volume": null, "hydrostatic_bulk_modulus_GPa": null}, "structure": {"cell": {"a": 9.053, "b": 3.758, "c": 9.273, "beta": 104.63}, "sites": [["Ca", "2e", 0.0243, 0.25, 0.1855], ["Y", "2e", 0.1998, 0.25, 0.5844], ["Y", "2e", 0.3394, 0.25, 0.9764], ["Y", "2e", 0.5958, 0.25, 0.6658], ["Ir", "2e", 0.5962, 0.25, 0.2359]], "relaxed_in": "r²SCAN", "starting_structure": "a calculated one from the Open Quantum Materials Database"}, "ground_state": {"method": "r²SCAN", "program": "dft", "energy_above_hull_meV_per_atom": 48, "magnetic_order": "ferromagnetic", "kind_of_order_is_decided_in_this_method": false}, "notes_on_the_results": {"notes": ["Under pressure the cell's shape doesn't follow smoothly, so the numbers that follow may be far off, and don't count as results. With 2% less and more volume (steps of 0.02 in ln V), and the shape and atoms relaxed, in the same magnetic order, the pressure changes by +0.80 and −0.73 GPa, which is a bulk modulus of 38.5 GPa. Each 1% of volume changes a by 0.47%, b by 0.16% and c by 0.35%, and the angles too. The integral of the spin density's size, which is 0.21 μB per atom, changes by +1.14% when squeezed and by −1.01% when stretched, so d ln m/d ln V is −0.54. The net moment changes by −0.024 and +0.023 μB per formula unit.", "The remaining notes are on the crystal's structure and ground state.", "DFT often gives a metal weak moments that the real one lacks, so this one's may not be real."]}, "run_times": {"this_property": ["r²SCAN relaxation in a fixed cell, 9 runs (10 atoms, 330 k-points, spin-polarised): from 1.8 min (3 steps) to 5.0 min (4 steps) on 16 vCPUs (Intel Xeon), summing to 27 min."]}}